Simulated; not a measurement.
{"series": "added Cl (1 for each (1×1) cell), on bare B2 (110) faces of the class: metal", "what_changes": "the material, and with it the slab's cell and thickness", "about": "These values are gathered from the members' own records, and the series may have further members that aren't given here. A pair of members is compared in the methods that have both. The methods disagree on it if two put it in opposite orders, each by more than any stated margin, and it's otherwise too close to tell if one is within that margin. Signs are counted likewise. A percentage is null where the mean size is within the margin. Agreement between methods doesn't show that they're right.", "quantities": [{"quantity": "the mean energy of 1/2 Cl₂(g) → Cl(surface), in eV", "methods_and_checks": ["r²SCAN+rVV10, on the lowest structures that a search on learned potentials and DFT's relaxations found. A mean or a change counts from the starting surface. RPBE and rev-vdW-DF2 are single points on the r²SCAN+rVV10 structures and lattice, and of those only rev-vdW-DF2 has dispersion. The cell keeps the untreated lattice, so a modified layer can be strained. Energies have no zero-point, thermal or spin–orbit terms, and none is a barrier. Against measurements, r²SCAN+rVV10 overbound atoms on metals by a mean 12% of their bonds (28% for halogens), where RPBE erred by 5%, and its shifts of levels were off by 38%. Both missed our marks."], "members": [{"member": "bare NiAl(110), at 8.7 per nm²", "note": "The added atoms lie on the surface, and break none of its back bonds.", "r²SCAN+rVV10": -2.22, "RPBE": -1.51, "rev-vdW-DF2": -1.99}, {"member": "bare RuAl(110), at 8.0 per nm²", "note": "The added atoms lie on the surface, and break none of its back bonds. Its own record lists a doubt.", "r²SCAN+rVV10": -2.49, "RPBE": -1.7, "rev-vdW-DF2": -2.19}], "agreement": {"margin": 0.03, "all methods": {"on_each_member's_sign": {"agree": 2, "disagree": 0}, "on_each_pair's_order": {"agree": 1, "disagree": 0}}, "RPBE against r²SCAN+rVV10": {"on_each_member's_sign": {"agree": 2, "disagree": 0}, "on_each_pair's_order": {"agree": 1, "disagree": 0}, "mean_difference": 0.75, "mean_absolute_difference_as_percent_of_the_mean_size": 31.8, "mean_absolute_difference_in_changes_between_members_as_percent_of_their_mean_size": 29.6}, "rev-vdW-DF2 against r²SCAN+rVV10": {"on_each_member's_sign": {"agree": 2, "disagree": 0}, "on_each_pair's_order": {"agree": 1, "disagree": 0}, "mean_difference": 0.265, "mean_absolute_difference_as_percent_of_the_mean_size": 11.3, "mean_absolute_difference_in_changes_between_members_as_percent_of_their_mean_size": 25.9}}}, {"quantity": "the change of the work function, in eV", "methods_and_checks": ["r²SCAN+rVV10, on the lowest structures that a search on learned potentials and DFT's relaxations found. A mean or a change counts from the starting surface. RPBE and rev-vdW-DF2 are single points on the r²SCAN+rVV10 structures and lattice, and of those only rev-vdW-DF2 has dispersion. The cell keeps the untreated lattice, so a modified layer can be strained. Energies have no zero-point, thermal or spin–orbit terms, and none is a barrier. Against measurements, r²SCAN+rVV10 overbound atoms on metals by a mean 12% of their bonds (28% for halogens), where RPBE erred by 5%, and its shifts of levels were off by 38%. Both missed our marks."], "members": [{"member": "bare NiAl(110), at 8.7 per nm²", "r²SCAN+rVV10": 0.0, "RPBE": 0.04, "rev-vdW-DF2": 0.08}, {"member": "bare RuAl(110), at 8.0 per nm²", "note": "Its own record lists a doubt.", "r²SCAN+rVV10": 0.11, "RPBE": 0.13, "rev-vdW-DF2": 0.09}], "agreement": {"margin": 0.03, "all methods": {"on_each_member's_sign": {"agree": 1, "disagree": 0, "too_close_to_tell": 1}, "on_each_pair's_order": {"agree": 0, "disagree": 0, "too_close_to_tell": 1}}, "RPBE against r²SCAN+rVV10": {"on_each_member's_sign": {"agree": 1, "disagree": 0, "too_close_to_tell": 1}, "on_each_pair's_order": {"agree": 1, "disagree": 0}, "mean_difference": 0.03, "mean_absolute_difference_as_percent_of_the_mean_size": 54.5, "mean_absolute_difference_in_changes_between_members_as_percent_of_their_mean_size": 18.2}, "rev-vdW-DF2 against r²SCAN+rVV10": {"on_each_member's_sign": {"agree": 1, "disagree": 0, "too_close_to_tell": 1}, "on_each_pair's_order": {"agree": 0, "disagree": 0, "too_close_to_tell": 1}, "mean_difference": 0.03, "mean_absolute_difference_as_percent_of_the_mean_size": 90.9, "mean_absolute_difference_in_changes_between_members_as_percent_of_their_mean_size": 90.9}}}]}